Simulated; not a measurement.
{"formula": "K2NpTe3", "space_group": "C2/m", "property": "magnetic ordering temperature, exchange couplings and magnons", "method": {"name": "r²SCAN+rVV10 fit to collinear orders' energies, with a classical Monte Carlo", "program": "The DFT code and UppASD 6.0.2", "known_error": "Our tests had too few crystals with such spins to give its error."}, "notes": ["These values belong to the calculated collinear order, which may well not be the real one, and another order would have others.", "The couplings are from the energies of collinear orders, with the relaxed crystal held. 16 runs were made, in cells of up to 24 atoms. The k-meshes have 12 to 27 points.", "The Curie–Weiss temperature is much rougher than an ordering temperature, and can have the wrong sign where couplings compete.", "With the same couplings, quantum spins S would have mean-field and Curie–Weiss temperatures (S + 1)/S times as large as these classical ones.", "The remaining notes are on the crystal's structure and ground state.", "A partly filled 5f shell has several states in r²SCAN, and a calculation can end in one that is up to 0.1 eV per atom above the lowest, with another gap and another ranking of the magnetic orders.", "The ground state's moments on neptunium are the spins alone, without the orbital moments that spin–orbit coupling brings. The real moments on neptunium, and their order, may be quite different, or they may vanish.", "With moments on an open 5f shell, the gap in r²SCAN+rVV10 was typically one to two thirds of HSE06's in our tests, both without spin–orbit coupling, which may narrow them.", "With spin–orbit coupling a gap in r²SCAN+rVV10 is usually too narrow, so it needn't be nearer the real one than the gap without.", "r²SCAN+rVV10 can choose the wrong magnetic order, or give one to a crystal that really has none."], "caution": "Some of these results are doubtful; see the notes after them.", "structure": {"cell": {"a": 8.027, "b": 13.904, "c": 8.461, "beta": 108.58}, "sites": [["K", "2a", 0, 0, 0], ["K", "2d", 0, 0.5, 0.5], ["K", "4g", 0, 0.3464, 0], ["Np", "4h", 0, 0.168, 0.5], ["Te", "4i", 0.2055, 0, 0.7115], ["Te", "8j", 0.2428, 0.1837, 0.2833]], "relaxed_in": "r²SCAN+rVV10", "starting_structure": "a calculated one from the Alexandria database"}, "values": {"neel_temperature_K": null}, "ground_state": {"method": "r²SCAN+rVV10", "program": "dft", "energy_above_hull_meV_per_atom": 0, "magnetic_order": "antiferromagnetic"}, "notes_on_the_results": {"notes": ["Because of the f moments of Np, none of the figures below is given as a value.", "They are fitted to E = −Σ J e·e over pairs of unit vectors, so a positive J favours parallel spins. There are 7 couplings, out to 9.2 Å, which take in those of longer bonds. Of the couplings, 2 are too small to tell from none, and taken as none. The fit misses the energies by 1.2 meV per spin, where those energies span 130 meV per spin. The spins are Np 3.0 μB, by the orders' net moments. Spin–orbit coupling is left out, and the functional describes the f moments of Np badly, so what follows may be far from the truth.", "The chief couplings in meV, each with the first atom's number of such neighbours and how their spins lie: Np–Np +6.8 (2 at 4.62 Å, opposed), −58.7 (1 at 4.67 Å, opposed), +20.5 (4 at 8.03 Å, parallel), −12.0 (2 at 8.03 Å, parallel), +6.9 (1 at 9.23 Å, opposed).", "All of one atom's couplings add up to: Np +96.1 meV. In such a sum each counts as positive where it favours this order. In the model, parallel spins lie 38 meV per spin above this order, with the structure held.", "Cooled in UppASD, the model ends in a spiral or canted state, 2.0 meV per spin below this order. That gain is 3.9% of the cooled state's energy. In that state the Np–Np pairs at 4.62 Å that are opposed in this order have a mean cosine of −0.71, and the Np–Np pairs at 8.03 Å that are parallel in this order have a mean cosine of +0.47. The gain is under twice what the fit misses its own energies by, so it doesn't show which state is really lower.", "In a classical Monte Carlo (UppASD) the cooled state orders at 62 K, against 386 K in mean field. That state isn't the collinear order that was calculated. In one direction its order has next to no stiffness, since its layers or chains are hardly coupled or since couplings cancel, and a lone layer or chain of such spins never quite orders. So the Monte Carlo's figure is only an estimate: the temperature at which the order spreads across the finite sample that was simulated, or across one of its layers. Whether and where the real crystal orders would depend on its anisotropy and on quantum fluctuations, which are left out. The Curie–Weiss temperature is +77 K for these classical spins.", "The fit has strong couplings of opposite signs at about 8.0 Å. They may stand in for a longer bond that it lacks, in which case its ordering temperature and magnons may be far off."]}, "run_times": {"this_property": ["r²SCAN+rVV10 single point, 2 runs (12 atoms, 3×3×3 k-mesh, spin-polarised): 2.1 to 6.2 min each on 4 vCPUs (Intel Xeon).", "r²SCAN+rVV10 single point, 14 runs (24 atoms, spin-polarised): from 63 s to 8.7 min (both of those: 12 k-points) on 16 vCPUs, summing to 33 min.", "UppASD, classical Heisenberg Monte Carlo temperature scan with the model's ground state (2 spins and 10 couplings per cell, supercells of some thousands of spins): 58 s on 16 vCPUs (Intel Xeon).", "Together these used 9.6 vCPU-hours."]}}